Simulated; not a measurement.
{"step": "SiOH* → OH* + Si*", "face": "tetragonal WSi₂(112)", "about": "Part of a network of reactions for the thermal atomic layer deposition of WSi2 on itself. The slab was cut from the crystal at rev-vdW-DF2's lattice (a = 3.226, c = 7.858 Å), and is 8.4 Å thick, with its lowest 57% of atoms held and Si outermost. In rev-vdW-DF2 it had the lowest surface energy of 19 endings of 9 low-index faces that aren't polar, each in its smallest cell, at chemical potentials midway between those of the film's equilibria with its two neighbouring solids. In rev-vdW-DF2's tests of this slab with Cl, CO and an adatom, a finer k-mesh than the energies' moved an energy of adsorption by up to 0.005 eV (0.3%), a wider cell (where the site was the same) by 0.04 eV (2.4%), and more held layers by 0.09 eV (5.5%), where the percentages are of those energies' mean size. Its outer atoms shift off their symmetric places, in patterns that lie within 0.02 eV a cell of one another. The film is taken to be this form of the crystal, though it may grow in another, or be amorphous.", "method": "Plane-wave PAW DFT in our DFT code. rev-vdW-DF2 made the structures and vibrations, from starts that learned potentials proposed, and r²SCAN+rVV10, optB88-vdW and RPBE are single points on those structures. optB88-vdW is close kin to rev-vdW-DF2, so their agreement shows little, and RPBE has no dispersion, so it binds large fragments too weakly. A star marks what is adsorbed. Each fragment is alone in its cell on a clean face, where a film that grows is crowded and rough. Energies are electronic, with no zero-point energy unless they say so. The slab is W24Si60, with its lowest 48 atoms held, in a cell of 1.24 nm² by 25 Å, with a dipole correction. Its k-mesh is 2×2 shifted for structures and 3×3 for energies, which are extrapolated from a Gaussian smearing of 0.2 eV. Each energy had a search for lower electronic states. rev-vdW-DF2's also tested for a magnet, and the other methods have spin only where it found one. Wavenumbers are with the slab held still, so by the reduced mass the stretch of a bond to one of its atoms is too low, by up to about half where that atom is much the lighter. Reactants and products are each at their lowest found, and apart, from runs that aren't among those timed here. Atoms count as bonded within 1.22 times the sum of their covalent radii plus 0.1 Å, and hollows of different stacking aren't told apart.", "search": "The learned potential PET-MAD began 18 scans and 40 guesses with the bonds half made, and refined the lowest, which it also tried at 24 other places. Another learned potential climbed from 32 copies of the lowest tops. DFT tried 2 of the lowest paths, and a lower one may exist. Moves between sites and conformers are taken to be faster than the step. One calculator jumped between all these structures, which is the likely cause of any warning on its trajectory's energy.", "known_errors": ["Against 15 barriers of small molecules on Ru, Rh, Ir and NiAl, derived from measurements (three are those of functionals that match molecular beams, one of them RPBE), the mean absolute error was 0.41 eV (46% of the mean size) in rev-vdW-DF2, 0.50 (55%) in r²SCAN+rVV10, 0.35 (39%) in optB88-vdW and 0.16 (18%) in RPBE. On average rev-vdW-DF2 put the 7 from the gas 0.56 eV (77%) too low, the 5 splittings on the surface 0.29 eV (31%) too low and the 3 recombinations 0.28 eV (22%) too high. In rev-vdW-DF2, 29 differences between them of over 0.2 eV (0.87 on average) were 58% off, and 86% had the right sign. So rev-vdW-DF2 missed our pass mark (0.2 eV and 25%, with differences under 50% off and 85% right in sign). RPBE met it. Trends between faces are barely tested. No measured case had a halogen, a precursor or a large ligand, or was on Mo or a silicide.", "A random 162 steps were searched again on PET-MAD alone, about three times as hard and from another seed. In rev-vdW-DF2 its top was over 0.1 eV lower (about 14% of a typical barrier) in 24, and that much higher in 11. Only 10 of the lower ones were converged saddles that lead to the products, and those were at most 0.5 eV lower.", "As a test of the program alone, VASP made r²SCAN+rVV10 single points on the same structures for 1099 steps of smaller fragments without spin. Its barriers differed from our DFT code's by a mean 0.004 eV (0.6% of their mean size), and by at most 0.03."], "outcome": "On the lowest proposed path DFT found no saddle, and its start relaxed straight to the products. The top is no stationary point: DFT relaxed it with its reacting coordinates held where PET-MAD's path was highest, and with springs on any other bond within the adsorbate that was about to part.", "top_above_the_reactants_eV": {"rev-vdW-DF2": 0.27, "r²SCAN+rVV10": 0.51, "optB88-vdW": 0.22, "RPBE": 0.33, "range": "0.29 eV, 87% of their mean size (0.29 eV without RPBE)"}, "reaction_energy_eV": {"rev-vdW-DF2": -0.59, "r²SCAN+rVV10": -0.52, "optB88-vdW": -0.6, "RPBE": -0.63, "range": "0.11 eV, 19% of their mean size (0.08 eV without RPBE)", "signs": "agree"}, "rates": {"about": "By transition-state theory, at kT/h over the highest in free energy of the top and the two sides, with no tunnelling, diffusion or count of equivalent paths. Where two fragments meet, a constant is per site, and is to be multiplied by both coverages. The adsorbate's atoms vibrate harmonically on a rigid slab, with imaginary modes and those under 50 cm⁻¹ raised to that, which understates the entropy of what is loosely bound.", "°C": [200, 300, 400], "forward": {"rev-vdW-DF2_zero_point_change_to_the_top_eV": -0.01, "rev-vdW-DF2_prefactor_over_the_top_at_300_°C_per_s": "2.6e+12", "log10_rate_constant_per_s": {"rev-vdW-DF2": [9.7, 10.2, 10.5], "r²SCAN+rVV10": [7.1, 8.1, 8.7], "optB88-vdW": [10.2, 10.6, 10.8], "RPBE": [9.0, 9.6, 10.0], "range": [3.1, 2.5, 2.1], "range_without_RPBE": [3.1, 2.5, 2.1]}}, "backward": {"rev-vdW-DF2_zero_point_change_to_the_top_eV": -0.01, "rev-vdW-DF2_prefactor_over_the_top_at_300_°C_per_s": "2.9e+12", "log10_rate_constant_per_s": {"rev-vdW-DF2": [3.5, 5.0, 6.1], "r²SCAN+rVV10": [1.6, 3.5, 4.9], "optB88-vdW": [3.7, 5.3, 6.3], "RPBE": [2.3, 4.1, 5.3], "range": [2.1, 1.8, 1.4], "range_without_RPBE": [2.1, 1.8, 1.4]}}}, "in_rev-vdW-DF2": {"apart": {"SiOH*": "Si to 4 Si and 1 W", "OH*": "O to 1 Si", "Si*": "Si to 4 Si and 1 W"}, "along_the_path": {"top": {"eV_against_the_top_on_the_structures_mesh": 0.0, "parting_O1–Si3_Å": 2.25, "bonded": "O to 1 Si; Si to 2 Si and 1 W"}, "after": {"eV_against_the_top_on_the_structures_mesh": -0.8, "parting_O1–Si3_Å": 4.04, "bonded": "O to 1 Si; Si to 4 Si and 1 W"}}, "at_the_top": {"bonds_to_the_slab_Å": {"O1–Si(s)": [1.76], "Si3–Si(s)": [2.49, 2.52], "Si3–W(s)": [2.65]}, "own_bonds_Å": {"O1–H2": 0.98, "O1–Si3": 2.25}, "bader_charge_e": -0.49, "bader_charges_e": {"O1": -1.38, "H2": 0.57, "Si3": 0.31}, "work_function_eV": {"clean": 4.63, "with_it": 4.44}, "d_band_centre_of_the_bonded_atoms_when_clean_eV": -0.31, "largest_move_of_a_slab_atom_Å": 0.27, "wavenumbers_cm-1": "56i 125 154 214 245 428 530 846 3637", "structure_Å": "O1 0.00 0.00 1.69; H2 -0.01 0.78 2.28; Si3 -2.08 -0.69 1.17; Si(s) 0.60 0.22 0.05; W(s) -1.16 -1.25 -1.25; Si(s) -2.03 1.16 -0.48; Si(s) -2.64 -2.90 0.09"}}, "notes": ["Another path has a saddle in rev-vdW-DF2, at +0.41 eV from this top."], "run_times": ["a search for a fragment's poses with the learned potential PET-MAD (87 atoms): 181 s on 16 vCPUs (Intel Xeon).", "a search for a step's saddles with the learned potential PET-MAD (87 atoms): 1,254 s on 16 vCPUs (AMD EPYC).", "rev-vdW-DF2 search for a saddle and its ends in our DFT code, with the learned potential PET-MAD choosing the steps (87 atoms): 840 s on 16 vCPUs (AMD EPYC).", "rev-vdW-DF2 relaxation of a slab in our DFT code (84 atoms): 26 s on 16 vCPUs (AMD EPYC).", "rev-vdW-DF2 single point on a slab in our DFT code, with a search for lower electronic states, 3 runs (84 to 87 atoms): 16 to 246 s each on 16 vCPUs (AMD EPYC).", "r²SCAN+rVV10 single point on a slab in our DFT code, with a search for lower electronic states, 2 runs (84 to 87 atoms): 82 to 135 s each on 16 vCPUs (AMD EPYC).", "optB88-vdW single point on a slab in our DFT code, with a search for lower electronic states, 2 runs (84 to 87 atoms): 29 to 45 s each on 16 vCPUs (AMD EPYC).", "RPBE single point on a slab in our DFT code, with a search for lower electronic states, 2 runs (84 to 87 atoms): 19 to 33 s each on 16 vCPUs (AMD EPYC).", "searches for saddles and their ends with a learned potential, and not DFT (87 atoms): 36 s on one shared H100.", "rev-vdW-DF2 force constants of an adsorbate by finite differences in our DFT code (87 atoms): 260 s on 16 vCPUs (AMD EPYC)."]}